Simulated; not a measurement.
{"formula": "CdGa2S4", "space_group": "I-4", "property": "the gap and the moments in a hybrid functional", "method": {"name": "a hybrid functional, starting from the crystal as relaxed in r²SCAN", "program": "dft", "settings": {"hybrid": "r2SCANh"}, "run_in": "r²SCANh", "as_run": ["The DFT code calculated the crystal as relaxed in r²SCAN, with no atom moved, in r²SCANh, which has 10% exact exchange at every range, with the rest of exchange and correlation from r²SCAN."], "in_general": "Bands and any moments are made self-consistent in the hybrid from the ground state's magnetic order, with atoms held and without spin–orbit coupling. The less a crystal screens, the more exact exchange it needs. In our tests against 125 nonmagnetic solids' measured gaps, HSE06 was mostly nearer where PBE0 gave under 5 eV, which averaged 0.5 too wide. PBE0 was nearer above. Beyond 6.5 eV both fell short. The DFT code gives the levels and the moments, and our own scripts find the band edges among them."}, "notes": ["The DFT code calculated the crystal as relaxed in r²SCAN, with no atom moved, in r²SCANh, which has 10% exact exchange at every range, with the rest of exchange and correlation from r²SCAN."], "structure": {"cell": {"a": 5.6, "c": 10.198}, "sites": [["Cd", "2a", 0, 0, 0], ["Ga", "2b", 0, 0, 0.5], ["Ga", "2c", 0, 0.5, 0.25], ["S", "8g", 0.2332, 0.2271, 0.6354]], "relaxed_in": "r²SCAN", "starting_structure": "a measured one from the Crystallography Open Database"}, "values": {"band_gap_by_r²SCANh_in_eV": 3.34}, "notes_on_the_results": {"notes": ["Band gap (r²SCANh): 3.34 eV, direct, at Γ. r²SCAN's own gap is 2.73 eV, and direct."]}, "run_times": {"this_calculation": ["r²SCANh single point with band energies (7 atoms, 4×4×4 k-mesh, bands at 2 k-points): 15 s on 16 vCPUs (AMD EPYC)."]}}